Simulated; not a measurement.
{"step": "Al(CH3)I2* → AlI2* + CH3*", "face": "θ-CuAl₂(001)", "about": "Part of a network of reactions for the thermal atomic layer deposition of CuAl2 on itself. The slab was cut from the crystal at rev-vdW-DF2's lattice (a = 6.044, c = 4.870 Å), and is 7.1 Å thick, with its lowest 55% of atoms held and Al outermost. In rev-vdW-DF2 it had the lowest surface energy of 29 endings of 9 low-index faces that aren't polar, each in its smallest cell, at chemical potentials midway between those of the film's equilibria with its two neighbouring solids. In rev-vdW-DF2's tests of this slab with Cl, CO and an adatom, a finer k-mesh than the energies' moved an energy of adsorption by up to 0.07 eV (5.8%), a wider cell (where the site was the same) by 0.02 eV (1.8%), and more held layers by 0.10 eV (8.0%), where the percentages are of those energies' mean size. The film is taken to be this form of the crystal, though it may grow in another, or be amorphous.", "method": "Plane-wave PAW DFT in our DFT code. rev-vdW-DF2 made the structures and vibrations, from starts that learned potentials proposed, and r²SCAN+rVV10, optB88-vdW and RPBE are single points on those structures. optB88-vdW is close kin to rev-vdW-DF2, so their agreement shows little, and RPBE has no dispersion, so it binds large fragments too weakly. A star marks what is adsorbed. Each fragment is alone in its cell on a clean face, where a film that grows is crowded and rough. Energies are electronic, with no zero-point energy unless they say so. The slab is Al64Cu24, with its lowest 48 atoms held, in a cell of 1.46 nm² by 25 Å, with a dipole correction. Its k-mesh is 3×3 for structures and 3×3 for energies, which are extrapolated from a Gaussian smearing of 0.2 eV. Each energy had a search for lower electronic states. rev-vdW-DF2's also tested for a magnet, and the other methods have spin only where it found one. Wavenumbers are with the slab held still, so by the reduced mass the stretch of a bond to one of its atoms is too low, by up to about half where that atom is much the lighter. Reactants and products are each at their lowest found, and apart, from runs that aren't among those timed here. Free molecules and solids were relaxed in rev-vdW-DF2 too, in cells and meshes of their own, and each method has one cutoff for them and the slab. Atoms count as bonded within 1.22 times the sum of their covalent radii plus 0.1 Å, and hollows of different stacking aren't told apart.", "search": "The learned potential PET-MAD began 18 scans and 40 guesses with the bonds half made, and refined the lowest, which it also tried at 24 other places. Another learned potential climbed from 32 copies of the lowest tops. DFT tried 3 of the lowest paths, and a lower one may exist. Moves between sites and conformers are taken to be faster than the step. One calculator jumped between all these structures, which is the likely cause of any warning on its trajectory's energy.", "known_errors": ["Against 15 barriers of small molecules on Ru, Rh, Ir and NiAl, derived from measurements (three are those of functionals that match molecular beams, one of them RPBE), the mean absolute error was 0.41 eV (46% of the mean size) in rev-vdW-DF2, 0.50 (55%) in r²SCAN+rVV10, 0.35 (39%) in optB88-vdW and 0.16 (18%) in RPBE. On average rev-vdW-DF2 put the 7 from the gas 0.56 eV (77%) too low, the 5 splittings on the surface 0.29 eV (31%) too low and the 3 recombinations 0.28 eV (22%) too high. In rev-vdW-DF2, 29 differences between them of over 0.2 eV (0.87 on average) were 58% off, and 86% had the right sign. So rev-vdW-DF2 missed our pass mark (0.2 eV and 25%, with differences under 50% off and 85% right in sign). RPBE met it. Trends between faces are barely tested. No measured case had a halogen, a precursor or a large ligand, or was on Mo or a silicide.", "In all 26 whole reactions that were checked against tabulated enthalpies (of metal halides, carbonyls and RuO₄), all four methods put the way from the gaseous precursor to the film too far uphill, by a mean 1.6 to 1.9 eV a molecule (47% to 57% of the mean size). Their spread doesn't show this error, and how it's shared among the steps is unknown.", "A random 162 steps were searched again on PET-MAD alone, about three times as hard and from another seed. In rev-vdW-DF2 its top was over 0.1 eV lower (about 14% of a typical barrier) in 24, and that much higher in 11. Only 10 of the lower ones were converged saddles that lead to the products, and those were at most 0.5 eV lower.", "As a test of the program alone, VASP made r²SCAN+rVV10 single points on the same structures for 1099 steps of smaller fragments without spin. Its barriers differed from our DFT code's by a mean 0.004 eV (0.6% of their mean size), and by at most 0.03."], "outcome": "The top is a saddle that was converged on DFT's forces, with a negative curvature along its mode. DFT relaxations from its two sides gave the structures before and after it. Those could stop at 0.05 eV/Å, so either may be a shelf and no true minimum.", "top_above_the_reactants_eV": {"rev-vdW-DF2": 0.7, "r²SCAN+rVV10": 0.58, "optB88-vdW": 0.81, "RPBE": 0.89, "range": "0.31 eV, 42% of their mean size (0.23 eV without RPBE)"}, "top_above_the_free_molecule_eV": {"rev-vdW-DF2": -1.24, "r²SCAN+rVV10": -1.32, "optB88-vdW": -1.23, "RPBE": -0.23, "range": "1.09 eV, 108% of their mean size (0.09 eV without RPBE)", "signs": "agree"}, "reaction_energy_eV": {"rev-vdW-DF2": 0.13, "r²SCAN+rVV10": 0.12, "optB88-vdW": 0.08, "RPBE": 0.15, "range": "0.07 eV, 58% of their mean size (0.05 eV without RPBE)", "signs": "agree"}, "rates": {"about": "By transition-state theory, at kT/h over the highest in free energy of the top and the two sides, with no tunnelling, diffusion or count of equivalent paths. Where two fragments meet, a constant is per site, and is to be multiplied by both coverages. The adsorbate's atoms vibrate harmonically on a rigid slab, with imaginary modes and those under 50 cm⁻¹ raised to that, which understates the entropy of what is loosely bound.", "°C": [200, 300, 400], "forward": {"rev-vdW-DF2_zero_point_change_to_the_top_eV": -0.02, "rev-vdW-DF2_prefactor_over_the_top_at_300_°C_per_s": "1.6e+12", "log10_rate_constant_per_s": {"rev-vdW-DF2": [4.9, 6.2, 7.1], "r²SCAN+rVV10": [6.2, 7.2, 8.0], "optB88-vdW": [3.8, 5.2, 6.3], "RPBE": [2.9, 4.6, 5.7], "range": [3.3, 2.6, 2.3], "range_without_RPBE": [2.4, 2.0, 1.7]}}, "backward": {"rev-vdW-DF2_zero_point_change_to_the_top_eV": -0.01, "rev-vdW-DF2_prefactor_over_the_top_at_300_°C_per_s": "8.8e+11", "log10_rate_constant_per_s": {"rev-vdW-DF2": [5.9, 6.9, 7.7], "r²SCAN+rVV10": [7.1, 7.9, 8.5], "optB88-vdW": [4.3, 5.6, 6.6], "RPBE": [4.1, 5.5, 6.5], "range": [3.0, 2.4, 2.0], "range_without_RPBE": [2.8, 2.3, 1.9]}}, "from_the_gas": {"about": "Of an ideal gas that is trapped at every collision, and then either leaves or takes this step, on 15 sites a nm².", "collisions_per_site_and_s_at_10_Pa": [4700.0, 4300.0, 3900.0], "log10_chance_per_collision": {"rev-vdW-DF2": [0.0, 0.0, 0.0], "r²SCAN+rVV10": [0.0, 0.0, 0.0], "optB88-vdW": [0.0, 0.0, 0.0], "RPBE": [-3.4, -3.6, -3.8], "range": [3.4, 3.6, 3.8], "range_without_RPBE": [0.0, 0.0, 0.0]}}}, "in_rev-vdW-DF2": {"apart": {"Al(CH3)I2*": "Al to 1 Al; I to 1 Al (×2)", "AlI2*": "Al to 2 Al; I to 1 Al (×2)", "CH3*": "C to 1 Al"}, "along_the_path": {"before": {"eV_against_the_top_on_the_structures_mesh": -0.18, "parting_Al1–C2_Å": 2.0, "bonded": "Al to 2 Al and 1 Cu; I to 1 Al (×2)"}, "top": {"eV_against_the_top_on_the_structures_mesh": 0.0, "parting_Al1–C2_Å": 2.59, "bonded": "Al to 4 Al and 1 Cu; C to 1 Al; I to 1 Al (×2)"}, "after": {"eV_against_the_top_on_the_structures_mesh": -0.17, "parting_Al1–C2_Å": 3.57, "bonded": "Al to 3 Al and 1 Cu; C to 1 Al; I to 1 Al (×2)"}}, "at_the_top": {"bonds_to_the_slab_Å": {"Al1–Cu(s)": [2.46], "Al1–Al(s)": [2.77, 2.78, 2.85, 2.95], "C2–Al(s)": [2.08], "I6–Al(s)": [2.96], "I7–Al(s)": [3.18]}, "own_bonds_Å": {"C2–H3": 1.1, "C2–H4": 1.1, "C2–H5": 1.1, "Al1–I6": 2.66, "Al1–I7": 2.65}, "bader_charge_e": -0.73, "bader_charges_e": {"Al1": 1.41, "C2": -0.8, "H3": 0.02, "H4": -0.0, "H5": 0.01, "I6": -0.69, "I7": -0.67}, "work_function_eV": {"clean": 4.06, "with_it": 4.29}, "d_band_centre_of_the_bonded_atoms_when_clean_eV": -3.8, "largest_move_of_a_slab_atom_Å": 0.44, "wavenumbers_cm-1": "106i 24 33 42 53 58 88 116 181 209 282 290 399 572 627 1185 1368 1384 2912 2971 3011", "structure_Å": "Al1 0.00 0.00 1.65; C2 -2.04 1.41 2.41; H3 -2.89 0.84 2.82; H4 -1.23 1.33 3.15; H5 -2.29 2.48 2.41; I6 -1.16 -1.93 3.08; I7 1.63 1.55 3.06; Cu(s) -0.19 -0.05 -0.80; Al(s) 0.83 2.20 0.04; Al(s) 1.99 -1.19 0.14; Al(s) -2.23 1.06 0.37; Al(s) -1.21 -2.23 0.13"}}, "notes": ["No barrier was sought between the gas and its adsorbed state."], "run_times": ["a search for a fragment's poses with the learned potential PET-MAD (95 atoms): 496 s on 16 vCPUs (AMD EPYC).", "a search for a step's saddles with the learned potential PET-MAD (95 atoms): 1,118 s on 16 vCPUs (AMD EPYC).", "rev-vdW-DF2 search for a saddle and its ends in our DFT code, with the learned potential PET-MAD choosing the steps, 2 runs (95 atoms): 681 to 1,446 s each on 16 vCPUs (AMD EPYC).", "rev-vdW-DF2 relaxation of a slab in our DFT code (88 atoms): 45 s on 16 vCPUs (AMD EPYC).", "rev-vdW-DF2 single point on a slab in our DFT code, with a search for lower electronic states, 3 runs (88 to 95 atoms): 29 to 319 s each on 16 vCPUs (AMD EPYC).", "r²SCAN+rVV10 single point on a slab in our DFT code, with a search for lower electronic states, 2 runs (88 to 95 atoms): 112 to 190 s each on 16 vCPUs (AMD EPYC).", "optB88-vdW single point on a slab in our DFT code, with a search for lower electronic states, 2 runs (88 to 95 atoms): 32 to 98 s each on 16 vCPUs (AMD EPYC).", "RPBE single point on a slab in our DFT code, with a search for lower electronic states, 2 runs (88 to 95 atoms): 34 to 61 s each on 16 vCPUs (AMD EPYC).", "searches for saddles and their ends with a learned potential, and not DFT (95 atoms): 37 s on one shared H100.", "rev-vdW-DF2 force constants of an adsorbate by finite differences in our DFT code, 2 runs (95 atoms): 573 to 864 s each on 16 vCPUs (AMD EPYC)."]}